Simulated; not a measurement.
{"series": "Exchange of Me in MCp2Me2 with HF, in the gas", "what_changes": "the central atom, M", "about": "These values are gathered from the members' own records, and the series may have further members that aren't given here. A pair of members is compared in the methods that have both. The methods disagree on it if two put it in opposite orders, each by more than any stated margin, and it's otherwise too close to tell if one is within that margin. Signs are counted likewise. A percentage is null where the mean size is within the margin. Agreement between methods doesn't show that they're right.", "quantities": [{"quantity": "the reaction's enthalpy at 298 K, in kJ/mol", "methods_and_checks": ["Single points, in Gaussian bases, on PBE0-D3(BJ) structures, with shared vibrational and spin–orbit terms. CCSD(T) is in a triple-zeta basis, with MP2's correction to quadruple zeta. A member may never have been made. The check that follows covers only the members that are marked as within it. On 30 measured exchange enthalpies (nearly all the mean, per ligand, of replacing all of a centre's halides, methyls or hydrides with HF or water), ωB97M-V is off by a mean of 5 kJ/mol (11%), and passes the marks that were set beforehand."], "members": [{"member": "TiCp2Me2", "ωB97M-V": -192.7, "PBE0-D3(BJ)": -190.7, "r²SCAN-D4": -210.2, "ωB97M(2)": -194.8, "CCSD(T)": -187.6}, {"member": "ZrCp2Me2", "ωB97M-V": -215.3, "PBE0-D3(BJ)": -209.4, "r²SCAN-D4": -224.4, "ωB97M(2)": -215.6, "CCSD(T)": -208.2}, {"member": "HfCp2Me2", "note": "It's within the check.", "ωB97M-V": -212.1, "PBE0-D3(BJ)": -207.1, "r²SCAN-D4": -222.8, "ωB97M(2)": -211.1, "CCSD(T)": -215.7}], "agreement": {"margin": 4.0, "all methods": {"on_each_member's_sign": {"agree": 3, "disagree": 0}, "on_each_pair's_order": {"agree": 2, "disagree": 1}}, "PBE0-D3(BJ) against ωB97M-V": {"on_each_member's_sign": {"agree": 3, "disagree": 0}, "on_each_pair's_order": {"agree": 2, "disagree": 0, "too_close_to_tell": 1}, "mean_difference": 4.3, "mean_absolute_difference_as_percent_of_the_mean_size": 2.1, "mean_absolute_difference_in_changes_between_members_as_percent_of_their_mean_size": 17.3}, "r²SCAN-D4 against ωB97M-V": {"on_each_member's_sign": {"agree": 3, "disagree": 0}, "on_each_pair's_order": {"agree": 2, "disagree": 0, "too_close_to_tell": 1}, "mean_difference": -12.4, "mean_absolute_difference_as_percent_of_the_mean_size": 6.0, "mean_absolute_difference_in_changes_between_members_as_percent_of_their_mean_size": 37.2}, "ωB97M(2) against ωB97M-V": {"on_each_member's_sign": {"agree": 3, "disagree": 0}, "on_each_pair's_order": {"agree": 2, "disagree": 0, "too_close_to_tell": 1}, "mean_difference": -0.467, "mean_absolute_difference_as_percent_of_the_mean_size": 0.5, "mean_absolute_difference_in_changes_between_members_as_percent_of_their_mean_size": 13.7}, "CCSD(T) against ωB97M-V": {"on_each_member's_sign": {"agree": 3, "disagree": 0}, "on_each_pair's_order": {"agree": 2, "disagree": 0, "too_close_to_tell": 1}, "mean_difference": 2.87, "mean_absolute_difference_as_percent_of_the_mean_size": 2.5, "mean_absolute_difference_in_changes_between_members_as_percent_of_their_mean_size": 47.3}}}, {"quantity": "the saddle point's enthalpy over the separate reactants at 298 K, in kJ/mol", "methods_and_checks": ["Single points, in Gaussian bases, on PBE0-D3(BJ) structures, with shared vibrational and spin–orbit terms. CCSD(T) is in a triple-zeta basis, with MP2's correction to quadruple zeta. A member may never have been made. The check that follows covers only the members that are marked as within it. A check on 9 measured activation energies (of β-hydride elimination from alkyls of B, Al and Ga, and of the decay of SiH4, Si2H6 and GeH4) missed its marks, as only 5 gave a saddle in PBE0. With ωB97M-V added for such saddles, 9 of the same cases give one, and ωB97M-V is off by a mean of 10 kJ/mol (6.3%), and most on Si2H6, whose saddle lies under its products. Its changes between like molecules are 83% off, and too few are clear for a verdict. Any complex of the two reactants isn't calculated here. Where a Lewis acid meets a base such as NH3 or H2O, the barrier from their complex can be higher by 100 kJ/mol or more."], "members": [{"member": "TiCp2Me2", "ωB97M-V": 32.7, "PBE0-D3(BJ)": 26.6, "r²SCAN-D4": 12.1, "ωB97M(2)": 27.3, "CCSD(T)": 32.5}, {"member": "ZrCp2Me2", "note": "The saddle lies below the separate reactants, which first bind to each other.", "ωB97M-V": -8.7, "PBE0-D3(BJ)": -9.4, "r²SCAN-D4": -18.8, "ωB97M(2)": -5.5, "CCSD(T)": -2.5}, {"member": "HfCp2Me2", "note": "The saddle lies below the separate reactants, which first bind to each other.", "ωB97M-V": -0.4, "PBE0-D3(BJ)": -1.4, "r²SCAN-D4": -10.2, "ωB97M(2)": 2.4, "CCSD(T)": 5.1}], "agreement": {"margin": 4.0, "all methods": {"on_each_member's_sign": {"agree": 1, "disagree": 1, "too_close_to_tell": 1}, "on_each_pair's_order": {"agree": 3, "disagree": 0}}, "PBE0-D3(BJ) against ωB97M-V": {"on_each_member's_sign": {"agree": 2, "disagree": 0, "too_close_to_tell": 1}, "on_each_pair's_order": {"agree": 3, "disagree": 0}, "mean_difference": -2.6, "mean_absolute_difference_as_percent_of_the_mean_size": 18.7, "mean_absolute_difference_in_changes_between_members_as_percent_of_their_mean_size": 13.0}, "r²SCAN-D4 against ωB97M-V": {"on_each_member's_sign": {"agree": 2, "disagree": 0, "too_close_to_tell": 1}, "on_each_pair's_order": {"agree": 3, "disagree": 0}, "mean_difference": -13.5, "mean_absolute_difference_as_percent_of_the_mean_size": 96.9, "mean_absolute_difference_in_changes_between_members_as_percent_of_their_mean_size": 26.1}, "ωB97M(2) against ωB97M-V": {"on_each_member's_sign": {"agree": 2, "disagree": 0, "too_close_to_tell": 1}, "on_each_pair's_order": {"agree": 3, "disagree": 0}, "mean_difference": 0.2, "mean_absolute_difference_as_percent_of_the_mean_size": 27.3, "mean_absolute_difference_in_changes_between_members_as_percent_of_their_mean_size": 20.8}, "CCSD(T) against ωB97M-V": {"on_each_member's_sign": {"agree": 1, "disagree": 0, "too_close_to_tell": 2}, "on_each_pair's_order": {"agree": 3, "disagree": 0}, "mean_difference": 3.83, "mean_absolute_difference_as_percent_of_the_mean_size": 28.5, "mean_absolute_difference_in_changes_between_members_as_percent_of_their_mean_size": 15.5}}}]}